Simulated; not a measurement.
{"formula": "Na2PdS2", "space_group": "Cmc2_1", "property": "vacancy", "of": {"defect": "S vacancy", "site": ["S", "4a", 0, 0.2202, 0.4932], "charge": 0}, "method": {"name": "r²SCAN supercell, relaxed in a fixed cell", "program": "dft", "known_error": "In 25 pure metals the vacancy's energy was 0.3 eV from the measured one on average and up to 1.1 eV off, and five vacancies other than O's in compounds with a gap were 0.2 to 1.1 eV too low; no alloy or metallic compound was checked, and of magnetic compounds only two oxides, whose O vacancies were 0.3 and 0.9 eV too high."}, "notes": ["It is in a supercell of 60 atoms that repeats every 10.3 Å.", "In the compound the chemical potential of S is at most its element's, and wherever it is lower, the vacancy costs less by as much.", "Only the neutral defect was calculated, though in a crystal with a gap a charged one may cost less.", "An element's sites are numbered in the order in which the structure lists them.", "The remaining notes are on the crystal's structure and ground state.", "The gap in r²SCAN is typically 20 to 30% too narrow, by our tests."], "values": {"formation_energy_with_its_atom_put_in_its_element_eV": 2.54, "the_same_with_no_atom_moved_eV": 2.75, "element_as": "orthorhombic S₈ (space group Fddd)", "change_of_net_moment_muB": 0.0}, "structure": {"cell": {"a": 3.552, "b": 10.323, "c": 10.87}, "sites": [["Na", "4a", 0, 0.068, 0], ["Na", "4a", 0, 0.3268, 0.2103], ["Pd", "4a", 0, 0.366, 0.8742], ["S", "4a", 0, 0.046, 0.2574], ["S", "4a", 0, 0.2202, 0.4932]], "relaxed_in": "r²SCAN", "starting_structure": "a calculated one from the Materials Project"}, "ground_state": {"method": "r²SCAN", "program": "dft", "energy_above_hull_meV_per_atom": 0, "magnetic_order": "none"}, "notes_on_the_results": {"notes": ["Of the sites that DFT relaxed, the cheapest is S2.", "Relaxing moves the nearest atoms: 2 Pd by 0.06 Å inwards; 2 Na by under 0.01 Å.", "The crystal's gap in r²SCAN is 1.19 eV, and the vacancy leaves no level deep in it, and no free electrons or holes. Its filled levels lie up to about 0.3 eV above the valence band, so any electrons that it frees lie there or lower.", "A learned potential (PET-OMat) gave DFT its first guesses, and found no other low minimum by pushing the atoms around this vacancy. Also relaxed: S1, 0.01 eV higher (its largest move is S's 0.17 Å).", "The remaining notes are on the crystal's structure and ground state.", "An estimate puts this formula's other structure higher. It rests on a stored DFT result in the DFT code's r²SCAN+rVV10, shifted by a fit to the scale of the DFT code's r²SCAN. Only the shift depends on a structure that a learned potential relaxed."]}, "run_times": {"this_property": ["The learned potential PET-OMat, relaxations of a supercell with a vacancy (59 atoms, 2 defect positions): 42 s on 16 vCPUs (Intel Xeon).", "r²SCAN relaxation in a fixed cell, 3 runs (4 k-points): from 20 s (60 atoms, 4 steps) to 33 s (59 atoms, 5 steps) on 16 vCPUs, summing to 84 s.", "r²SCAN single point, 6 runs (59 atoms): from 23 s to 62 s (both of those: 4 k-points, spin-polarised) on 16 vCPUs (Intel Xeon), summing to 4.0 min.", "r²SCAN single point, 4 runs: from 11 s (10 atoms, 24 k-points) to 44 s (59 atoms, 4 k-points) on 4 vCPUs (Intel Xeon), summing to 2.0 min.", "Together these used 1.8 vCPU-hours.", "Its runs, timed or not, include those on the perfect crystal, but not any shared ones behind its element's energy."]}}